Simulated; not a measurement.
{"formula": "KCuS", "space_group": "Pnma", "property": "effective masses", "method": {"name": "r²SCAN+rVV10 without spin–orbit coupling or phonons, as the bare bands' conductivity masses, averaged over each edge's carriers at 300 K", "program": "The DFT code and BoltzTraP2 26.3.1", "known_error": "In our tests against HSE06 with spin–orbit coupling, r²SCAN's mean masses were 8% off for the electrons of 12 semiconductors and 13% off for the holes of nine, which were mostly too light."}, "notes": ["A carrier's mass is the harmonic mean over directions.", "The distance to the next band is the least at one k-point, among the states within 0.1 eV of the edge.", "Spin–orbit coupling splits a degenerate valence top, and can make the holes' density-of-states mass lighter.", "Values are capped at 50 mₑ. A heavier mass is only rough, and the interpolation's noise can make it far too light.", "Coordinates of k are in the reciprocal axes of the conventional cell.", "The remaining notes are on the crystal's structure and ground state.", "A real form can lie above another if it is made at high pressure or temperature. DFT can also misrank two forms, as r²SCAN puts rutile above anatase, and hcp Co above bcc.", "r²SCAN+rVV10 puts Cu's and Ag's filled d levels too high, so such a compound's gap is typically 0.6 to 1.1 eV too narrow, and can close."], "structure": {"cell": {"a": 10.629, "b": 5.224, "c": 6.179}, "sites": [["K", "4c", 0.1556, 0.25, 0.4791], ["Cu", "4a", 0, 0, 0], ["S", "4c", 0.4114, 0.25, 0.7278]], "relaxed_in": "r²SCAN+rVV10", "starting_structure": "a calculated one from the Materials Project"}, "values": {"electron_mass_mₑ": 0.52, "electron_masses_by_direction_mₑ": {"along b": 0.24, "along c": 1.0, "along a": 1.5}, "electron_density_of_states_mass_mₑ": 0.71, "effective_density_of_conduction_states_at_300_K_per_cm3": 1.5e+19, "conduction_bottom_at": "Γ", "distance_to_the_next_conduction_band_eV": 0.22, "hole_mass_mₑ": 1.0, "hole_masses_by_direction_mₑ": {"along b": 0.34, "along c": "over 50", "along a": "over 50"}, "hole_density_of_states_mass_mₑ": 7.4, "effective_density_of_valence_states_at_300_K_per_cm3": 5.1e+20, "valence_top_at": "zone-boundary point k = (0.5, 0, 0.5)", "distance_to_the_next_valence_band_eV": 0.0}, "ground_state": {"method": "r²SCAN+rVV10", "program": "dft", "energy_above_hull_meV_per_atom": 24, "magnetic_order": "none"}, "notes_on_the_results": {"notes": ["Holes, whose edge lies at the zone-boundary point k = (0.5, 0, 0.5): 0.34 mₑ along b, 52 along c and 7600 along a, with a harmonic mean of 1.00. Their density-of-states mass, with all bands and valleys, is 7.45 mₑ. Two bands meet at the edge.", "The remaining notes are on the crystal's structure and ground state.", "Another structure of this formula, one from Alexandria in space group Cmcm, lies 12 meV per atom below the crystal."]}, "run_times": {"this_property": ["r²SCAN+rVV10 single point with band energies, 6 runs (12 atoms, 36 k-points): from 7 s (bands at 36 k-points) to 21 s (bands at 320 k-points) on 16 vCPUs (AMD EPYC), summing to 87 s.", "BoltzTraP2, band interpolation and Boltzmann transport (12 atoms, 7 bands, 609 irreducible k-points): 16 s on 4 vCPUs (AMD EPYC).", "Together these used 24 vCPU-minutes."]}}